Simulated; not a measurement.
{"formula": "Ba5Ta2O9Cl2", "space_group": "P6_3/mmc", "property": "electronic permittivity and Born charges", "method": {"name": "HSE06 perturbation theory, with the ions held, on the structure from r²SCAN", "program": "dft", "known_error": "In our tests of HSE06 on 19 crystals without moments, the electronic permittivity was typically 2% from the measured one, and at worst 35% too low."}, "notes": ["The indices and the reflectance, at normal incidence, hold well below the gap and above the vibrations, and the polarisability is by Clausius and Mossotti's relation. A single permittivity is a mean over directions, and the single index and the reflectance follow from the mean electronic permittivity. The principal indices are listed lowest first, and the birefringence is their spread.", "Tensors have x along a and y in the plane of a and b, and a Born tensor is that of the atom at its site's listed position, with a row for each direction of the field. An element's sites are numbered in the structure's order.", "The values leave out spin–orbit coupling.", "The remaining notes are on the crystal's structure and ground state.", "In a wide-gap oxide of Ti, V, Nb, Ta, Mo or W, the gap in r²SCAN is typically 0 to 15% below the measured edge of absorption, by our tests."], "caution": "Some of these results are doubtful; see the notes after them.", "structure": {"cell": {"a": 5.966, "c": 24.959}, "sites": [["Ba", "2c", "1/3", "2/3", 0.25], ["Ba", "4f", "1/3", "2/3", 0.0822], ["Ba", "4f", "1/3", "2/3", 0.6725], ["Ta", "4e", 0, 0, 0.1898], ["O", "6h", 0.852, 0.704, 0.25], ["O", "12k", 0.1628, 0.3256, 0.1557], ["Cl", "4f", "1/3", "2/3", 0.5473]], "relaxed_in": "r²SCAN", "starting_structure": "a measured one from the Crystallography Open Database"}, "values": {"electronic_permittivity": 3.12, "refractive_index": 1.77, "principal_refractive_indices": [1.733, 1.784, 1.784], "birefringence": 0.051, "reflectance_below_the_gap": 0.077, "electronic_polarisability_Å3_per_formula_unit": 38.1, "electronic_permittivity_tensor": [[3.18, 0, 0], [0, 3.18, 0], [0, 0, 3.0]], "born_charges_e": [{"site": "Ba1", "mean": 2.54, "tensor": [[2.92, 0, 0], [0, 2.92, 0], [0, 0, 1.77]]}, {"site": "Ba2", "mean": 2.9, "tensor": [[2.56, 0, 0], [0, 2.56, 0], [0, 0, 3.58]]}, {"site": "Ba3", "mean": 2.62, "tensor": [[2.86, 0, 0], [0, 2.86, 0], [0, 0, 2.14]]}, {"site": "Ta", "mean": 4.95, "tensor": [[5.47, 0, 0], [0, 5.47, 0], [0, 0, 3.92]]}, {"site": "O1", "mean": -2.35, "tensor": [[-1.75, 0, 0], [0, -3.1, 0], [0, 0, -2.2]]}, {"site": "O2", "mean": -2.3, "tensor": [[-1.65, 0, 0], [0, -3.46, 1.19], [0, 0.98, -1.78]]}, {"site": "Cl", "mean": -1.32, "tensor": [[-1.04, 0, 0], [0, -1.04, 0], [0, 0, -1.89]]}]}, "ground_state": {"method": "r²SCAN", "program": "dft", "energy_above_hull_meV_per_atom": 0, "magnetic_order": "none"}, "notes_on_the_results": {"notes": ["The structure's stability wasn't tested in HSE06. In r²SCAN a vibration at Γ is imaginary, at 80i cm⁻¹."]}, "run_times": {"this_property": ["HSE06 single point (36 atoms, 9 k-points): 36 s on 16 vCPUs (AMD EPYC).", "HSE06 DFPT permittivity and Born charges with their ground state (36 atoms, 9 k-points, further k-points of its own for the field's response): 1.7 min on 32 vCPUs (AMD EPYC).", "Together these used 64 vCPU-minutes."]}}